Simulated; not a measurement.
{"formula": "PrCo2B2C", "space_group": "I4/mmm", "property": "Bader charges", "method": {"name": "r²SCAN, with Bader's analysis of the density", "program": "our DFT code", "known_error": "In our tests on ten compounds of lanthanides with 4f in the core, our DFT code's charge on the lanthanide was 0.03 to 0.08 e higher than VASP's, and no other element's differed by more."}, "notes": ["A Bader charge is not an oxidation state: in a salt it's usually smaller, and in an alloy it also counts how the atoms share the space.", "Our own script averages the atoms' charges, and gives any maximum of the density on a bond between two like atoms of a non-metal or metalloid to those atoms.", "Electrons between the atoms, as in an electride, count as an atom's unless the density has a maximum there.", "The remaining notes are on the crystal's structure and ground state.", "Pr is calculated as trivalent, with its 4f electrons held in the core, so their moment and levels are left out. Its PAW file is pslibrary's, regenerated with an added f projector that was set by agreement with VASP.", "r²SCAN puts the magnetic metals Cr, Fe and Co too low in energy beside many of their compounds, so one that has been made can seem unstable, most of all where that element is among its competing phases.", "r²SCAN can give a metal moments that are too large, or that the real one lacks, and can choose the wrong order."], "structure": {"cell": {"a": 3.657, "c": 10.328}, "sites": [["Pr", "2a", 0, 0, 0], ["Co", "4d", 0, 0.5, 0.25], ["B", "4e", 0, 0, 0.3542], ["C", "2b", 0, 0, 0.5]], "relaxed_in": "r²SCAN", "starting_structure": "a calculated one from the Materials Project"}, "values": {"mean_charges_e": {"Pr": 1.7, "Co": 0.01, "B": 0.32, "C": -2.35}, "mean_basin_volumes_Å3": {"Pr": 17.0, "Co": 12.1, "B": 7.1, "C": 13.5}}, "ground_state": {"method": "r²SCAN", "program": "our DFT code", "energy_above_hull_meV_per_atom": 86, "magnetic_order_without_4f_moments": "antiferromagnetic"}, "run_times": {"this_property": ["Our DFT code, r²SCAN single point with Bader charges (12 atoms, 726 k-points, spin-polarised): 43 s on 16 vCPUs (AMD EPYC)."]}}